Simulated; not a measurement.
{"formula": "LiPuAsO", "space_group": "P4/nmm", "property": "magnetic ground state among collinear orders", "method": {"name": "r²SCAN", "program": "dft", "known_error": "On compounds of Ce, Yb and the actinides in our tests, it told rightly whether a magnet has a net moment or is an antiferromagnet in 29 of 41, and gave moments to 30 of 43 that have no magnetic order."}, "notes": ["The moments are spins alone, and a site's is that within a sphere whose radius is about 0.4 of its atom's shortest bond.", "The values with spin–orbit coupling rest on a further run, with no atom moved and the spins started along c. All the others leave it out. A small change in an actinide's spin doesn't show that the coupling matters little.", "The polarisation is averaged over about 0.1 eV.", "A partly filled 5f shell has several states in r²SCAN, and a calculation can end in one that is up to 0.1 eV per atom above the lowest, with another gap and another ranking of the magnetic orders. In our tests, r²SCAN's volumes for metals with moments on plutonium ran from 6% too small to 10% too large.", "The moments on plutonium are the spins alone, without the orbital moment, which opposes the spin and is usually as large or larger. The real moments on plutonium, and their order, may be quite different, and in many such metals they vanish.", "r²SCAN can give a metal moments that are too large, or that the real one lacks, and can choose the wrong order."], "caution": "Some of these results are doubtful; see the notes after them.", "structure": {"origin_choice": 2, "cell": {"a": 3.869, "c": 8.932}, "sites": [["Li", "2a", 0.75, 0.25, 0], ["Pu", "2c", 0.25, 0.25, 0.3584], ["As", "2c", 0.25, 0.25, 0.809], ["O", "2b", 0.75, 0.25, 0.5]], "relaxed_in": "r²SCAN", "starting_structure": "a calculated one from the Open Quantum Materials Database"}, "values": {"magnetic_order": "ferromagnetic", "kind_of_order_is_decided_in_this_method": false, "net_moment_μB_per_formula_unit": 4.04, "magnetisation_T": 0.7, "site_moments_μB": {"Pu": 3.87, "As": -0.18, "O": -0.06}, "spin_polarisation_at_fermi_level_percent": 74, "with_spin_orbit": {"sizes_of_spin_moments_μB": {"Pu": 3.69, "As": 0.15}, "net_spin_moment_μB_per_formula_unit": 3.92}, "without_it_on_the_same_k_points": {"sizes_of_spin_moments_μB": {"Pu": 3.88, "As": 0.17}, "net_spin_moment_μB_per_formula_unit": 4.08}, "list_of_orders_from_another_structure_or_filling": [{"order": "spins opposed in 1/4 of the Pu–Pu pairs at 3.71 Å, half at 3.87 Å and 1/4 at 7.05 Å", "energy_meV_per_magnetic_atom": -135}, {"order": "spins opposed in half of the Pu–Pu pairs at 3.71 Å, half at 3.87 Å and half at 7.05 Å", "energy_meV_per_magnetic_atom": -124}, {"order": "spins opposed in none of the Pu–Pu pairs at 3.71 Å, none at 3.87 Å and all at 7.05 Å", "energy_meV_per_magnetic_atom": -6.8}, {"order": "parallel spins", "energy_meV_per_magnetic_atom": 0}, {"order": "spins opposed in all of the Pu–Pu pairs at 3.71 Å, none at 3.87 Å and all at 7.05 Å", "energy_meV_per_magnetic_atom": 60}]}, "ground_state": {"method": "r²SCAN", "program": "dft", "energy_above_hull_meV_per_atom": 7}, "notes_on_the_results": {"notes": ["By their coarse meshes of k-points, the list's energies can be several meV off.", "The magnetic order is undecided, since the lowest states are too close to rank with confidence. One of them has opposed spins and no net moment, and the values are for another.", "This is the lowest state found from 12 collinear starts. The list's distances and energies, per Pu, are from rougher runs with fewer k-points, on the structure to which parallel spins first relaxed. With the two compared states relaxed and with the full k-points, the best other state (spins opposed in all of the pairs at 3.71 Å, none at 3.87 Å and all at 7.05 Å) lies 3.1 meV per Pu higher. The list leaves out further states, from +67 up.", "Parallel spins gain 176 meV per Pu by a distortion that changes the crystal's symmetry, to which an opposed order led, and the comparison allows for that. Much of that gain may come from another filling of the f orbitals, and not from the atoms' moves.", "A distortion to a lower symmetry strains the crystal by up to 0.4% and shifts atoms by up to 0.06 Å, which is averaged out in the structure that is given. Before that averaging, Pu has 4 O (1 at 2.29, 2 at 2.31 and 1 at 2.34 Å).", "The list is from before parallel spins gained 176 meV per Pu, so its differences hold much of that gain, and aren't couplings of the spins.", "It isn't a half-metal: the minority spin has a gap of 1.03 eV, but the Fermi level lies 0.27 eV below it. DFT can miss strong correlation in the 5f bands of plutonium, so the real states at the Fermi level may be quite different."]}}